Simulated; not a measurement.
{"material": "amorphous Y₀.₆Mg₀.₄O₀.₇₉N₀.₃₄ on 4H-SiC", "family": "amorphous insulators on GaN and silicon carbide", "design": {"channel": "4H-SiC", "host": "Y", "guest": "Mg", "share": 0.4, "nitrogen": 0.3}, "what": "one periodic stack of amorphous Y₀.₆Mg₀.₄O₀.₇₉N₀.₃₄ and 4H-SiC(0001), with two interfaces", "formula": "Mg20Y30C120H24N20O47Si120", "method": "Quenched from the melt with the learned potential PET-MAD, and partly relaxed in r²SCAN with the channel's inner planes held. The barriers use this stack's line-up, HSE06 edges for the channel, and dielectric-dependent PBE0 edges for the vibrating glass. The channel is two mirrored halves, whose backs are capped with hydrogen and face each other across a gap.", "check_against_measurements": {"summary": "Barriers for holes were compared with 18 photoemission values from three groups, mostly of simple oxides on GaN. A change of insulator within one group's values was 0.63 eV off, against 1.03 eV for predicting no change, but among the metal oxides alone it was hardly better than predicting no change. Barriers for electrons failed the same check (1.6 eV off, no better than no change), and oxynitrides, the interface's own dipole and the other properties are unchecked.", "properties": {"barrier for holes": {"bar": "missed, with an error in a change of 0.63 eV, where 0.5 was allowed and predicting no change gives 1.03", "least_change_taken_as_resolved": "0.65 eV"}}, "failed": {"barrier for electrons": "an error in a change of 1.63 eV, against a bar of 0.50 and 1.60 for predicting no change"}}, "known_limit": "Against 12 measured cases on GaN and SiC, ten of this method's conduction edges were within about 0.8 eV, as often high as low. MgO's was about 3 eV too low, and that of an oxide of Al and Ti 1.5 eV too high. So a change in the barrier for electrons between insulators was no better than predicting none.", "caveats": ["By our own rule, a cell is partly crystallised if its cations' strongest Bragg peak is over half a perfect crystal's. Glassy ones have 0.15 to 0.4 of it, and some lie between.", "The hybrid's gaps of these glasses can miss those of real films by about 2 eV either way. Silica's is 9.9 eV against a measured 8.9 (Afanas'ev and Stesmans, 2000), and MgO's barriers on GaN are 2.3 eV for holes and 0.1 for electrons, against a measured 1.2 and 2.8 (Supardan and colleagues, 2019)."], "quench_ps": 13.8, "partly_crystallised": false, "strongest_bragg_peak_of_the_cations": 0.465, "barriers_ev": {"electrons": -0.943, "holes": 1.391}, "r2scan_gap_at_one_k_point_ev": 1.304, "largest_force_left_ev_angstrom": 0.033, "structure_from_learned_potential": {"lattice_angstrom": [[9.228, 5.328, 0.0], [-9.228, 5.328, 0.0], [0.0, 0.0, 47.08]], "sites_fractional": [["Si", 0.0071, 0.5075, 0.5834], ["Si", 0.1668, 0.8358, 0.5827], ["Si", 0.0031, 0.0032, 0.5821], ["Si", 0.1653, 0.3343, 0.583], ["Si", 0.3395, 0.6696, 0.5817], ["Si", 0.334, 0.1695, 0.5825], ["Si", 0.501, 0.5026, 0.5828], ["Si", 0.6759, 0.8454, 0.5816], ["Si", 0.4999, 0.0014, 0.5832], ["Si", 0.6684, 0.3355, 0.5827], ["Si", 0.8308, 0.6668, 0.5824], ["Si", 0.8347, 0.1745, 0.5803], ["C", 0.1716, 0.6713, 0.5693], ["C", 0.3328, 0.002, 0.5692], ["C", 0.1682, 0.1691, 0.569], ["C", 0.3341, 0.5001, 0.5692], ["C", 0.5042, 0.8373, 0.5688], ["C", 0.5025, 0.3366, 0.5694], ["C", 0.6669, 0.6706, 0.5692], ["C", 0.8402, 0.0086, 0.568], ["C", 0.6652, 0.1692, 0.5685], ["C", 0.8359, 0.502, 0.5697], ["C", 0.9988, 0.8337, 0.5692], ["C", 0.0035, 0.3402, 0.5686], ["Si", 0.1674, 0.6673, 0.5289], ["Si", 0.3331, 0.0002, 0.529], ["Si", 0.1668, 0.167, 0.5288], ["Si", 0.3333, 0.4997, 0.5289], ["Si", 0.5006, 0.8341, 0.5288], ["Si", 0.5005, 0.3338, 0.5289], ["Si", 0.6663, 0.6671, 0.5289], ["Si", 0.8347, 0.0014, 0.5283], ["Si", 0.6658, 0.1671, 0.5286], ["Si", 0.8337, 0.5, 0.5291], ["Si", 0.9997, 0.8333, 0.5288], ["Si", 0.001, 0.335, 0.5287], ["C", 0.1667, 0.5, 0.5153], ["C", 0.3333, 0.8333, 0.5153], ["C", 0.1667, 1.0, 0.5153], ["C", 0.3333, 0.3333, 0.5153], ["C", 0.5, 0.6667, 0.5153], ["C", 0.5, 0.1667, 0.5153], ["C", 0.6667, 0.5, 0.5153], ["C", 0.8333, 0.8333, 0.5153], ["C", 0.6667, 1.0, 0.5153], ["C", 0.8333, 0.3333, 0.5153], ["C", 0.0, 0.6667, 0.5153], ["C", 0.0, 0.1667, 0.5153], ["Si", 0.1667, 0.5, 0.4751], ["Si", 0.3333, 0.8333, 0.4751], ["Si", 0.1667, 1.0, 0.4751], ["Si", 0.3333, 0.3333, 0.4751], ["Si", 0.5, 0.6667, 0.4751], ["Si", 0.5, 0.1667, 0.4751], ["Si", 0.6667, 0.5, 0.4751], ["Si", 0.8333, 0.8333, 0.4751], ["Si", 0.6667, 1.0, 0.4751], ["Si", 0.8333, 0.3333, 0.4751], ["Si", 0.0, 0.6667, 0.4751], ["Si", 0.0, 0.1667, 0.4751], ["C", 0.1667, 0.6667, 0.4617], ["C", 0.3333, 0.0, 0.4617], ["C", 0.1667, 0.1667, 0.4617], ["C", 0.3333, 0.5, 0.4617], ["C", 0.5, 0.8333, 0.4617], ["C", 0.5, 0.3333, 0.4617], ["C", 0.6667, 0.6667, 0.4617], ["C", 0.8333, 0.0, 0.4617], ["C", 0.6667, 0.1667, 0.4617], ["C", 0.8333, 0.5, 0.4617], ["C", 0.0, 0.8333, 0.4617], ["C", 0.0, 0.3333, 0.4617], ["Si", 0.1667, 0.6667, 0.4216], ["Si", 0.3333, 0.0, 0.4216], ["Si", 0.1667, 0.1667, 0.4216], ["Si", 0.3333, 0.5, 0.4216], ["Si", 0.5, 0.8333, 0.4216], ["Si", 0.5, 0.3333, 0.4216], ["Si", 0.6667, 0.6667, 0.4216], ["Si", 0.8333, 0.0, 0.4216], ["Si", 0.6667, 0.1667, 0.4216], ["Si", 0.8333, 0.5, 0.4216], ["Si", 0.0, 0.8333, 0.4216], ["Si", 0.0, 0.3333, 0.4216], ["C", 1.0, 0.5, 0.4084], ["C", 0.1667, 0.8333, 0.4084], ["C", 0.0, 0.0, 0.4084], ["C", 0.1667, 0.3333, 0.4084], ["C", 0.3333, 0.6667, 0.4084], ["C", 0.3333, 0.1667, 0.4084], ["C", 0.5, 0.5, 0.4084], ["C", 0.6667, 0.8333, 0.4084], ["C", 0.5, 1.0, 0.4084], ["C", 0.6667, 0.3333, 0.4084], ["C", 0.8333, 0.6667, 0.4084], ["C", 0.8333, 0.1667, 0.4084], ["Si", 1.0, 0.5, 0.3682], ["Si", 0.1667, 0.8333, 0.3682], ["Si", 0.0, 0.0, 0.3682], ["Si", 0.1667, 0.3333, 0.3682], ["Si", 0.3333, 0.6667, 0.3682], ["Si", 0.3333, 0.1667, 0.3682], ["Si", 0.5, 0.5, 0.3682], ["Si", 0.6667, 0.8333, 0.3682], ["Si", 0.5, 1.0, 0.3682], ["Si", 0.6667, 0.3333, 0.3682], ["Si", 0.8333, 0.6667, 0.3682], ["Si", 0.8333, 0.1667, 0.3682], ["C", 0.1667, 0.6667, 0.3548], ["C", 0.3333, 0.0, 0.3548], ["C", 0.1667, 0.1667, 0.3548], ["C", 0.3333, 0.5, 0.3548], ["C", 0.5, 0.8333, 0.3548], ["C", 0.5, 0.3333, 0.3548], ["C", 0.6667, 0.6667, 0.3548], ["C", 0.8333, 0.0, 0.3548], ["C", 0.6667, 0.1667, 0.3548], ["C", 0.8333, 0.5, 0.3548], ["C", 0.0, 0.8333, 0.3548], ["C", 0.0, 0.3333, 0.3548], ["H", 0.1667, 0.6667, 0.332], ["H", 0.3333, 0.0, 0.332], ["H", 0.1667, 0.1667, 0.332], ["H", 0.3333, 0.5, 0.332], ["H", 0.5, 0.8333, 0.332], ["H", 0.5, 0.3333, 0.332], ["H", 0.6667, 0.6667, 0.332], ["H", 0.8333, 0.0, 0.332], ["H", 0.6667, 0.1667, 0.332], ["H", 0.8333, 0.5, 0.332], ["H", 0.0, 0.8333, 0.332], ["H", 0.0, 0.3333, 0.332], ["Si", 0.9907, 0.4942, 0.9962], ["Si", 0.16, 0.8263, 0.9995], ["Si", 0.9962, 0.9977, 0.997], ["Si", 0.1673, 0.335, 0.9983], ["Si", 0.3286, 0.6653, 0.9993], ["Si", 0.3329, 0.1735, 0.9992], ["Si", 0.5006, 0.5069, 0.9985], ["Si", 0.6643, 0.8358, 0.0001], ["Si", 0.4975, 0.0008, 0.0075], ["Si", 0.661, 0.3352, 0.9994], ["Si", 0.8264, 0.6636, 0.9988], ["Si", 0.8297, 0.1645, 0.0005], ["C", 0.1609, 0.662, 0.0124], ["C", 0.3289, 0.0003, 0.0121], ["C", 0.1634, 0.1652, 0.0125], ["C", 0.3318, 0.5022, 0.0131], ["C", 0.4957, 0.8326, 0.0137], ["C", 0.4973, 0.3364, 0.0132], ["C", 0.6641, 0.6702, 0.0136], ["C", 0.8321, 0.9998, 0.0131], ["C", 0.6645, 0.1677, 0.0139], ["C", 0.8295, 0.4976, 0.013], ["C", 0.9979, 0.8332, 0.0126], ["C", 0.9971, 0.3323, 0.0123], ["Si", 0.1642, 0.6644, 0.0527], ["Si", 0.3315, 0.0001, 0.0538], ["Si", 0.1658, 0.1665, 0.0526], ["Si", 0.3327, 0.5, 0.0529], ["Si", 0.4993, 0.832, 0.0543], ["Si", 0.4996, 0.3349, 0.0531], ["Si", 0.6665, 0.6671, 0.0531], ["Si", 0.8344, 0.9998, 0.0532], ["Si", 0.6675, 0.1679, 0.0543], ["Si", 0.8332, 0.4999, 0.0527], ["Si", 0.9993, 0.8332, 0.0527], ["Si", 0.0001, 0.3338, 0.0526], ["C", 0.1667, 0.5, 0.0667], ["C", 0.3333, 0.8333, 0.0667], ["C", 0.1667, 1.0, 0.0667], ["C", 0.3333, 0.3333, 0.0667], ["C", 0.5, 0.6667, 0.0667], ["C", 0.5, 0.1667, 0.0667], ["C", 0.6667, 0.5, 0.0667], ["C", 0.8333, 0.8333, 0.0667], ["C", 0.6667, 1.0, 0.0667], ["C", 0.8333, 0.3333, 0.0667], ["C", 0.0, 0.6667, 0.0667], ["C", 0.0, 0.1667, 0.0667], ["Si", 0.1667, 0.5, 0.107], ["Si", 0.3333, 0.8333, 0.107], ["Si", 0.1667, 1.0, 0.107], ["Si", 0.3333, 0.3333, 0.107], ["Si", 0.5, 0.6667, 0.107], ["Si", 0.5, 0.1667, 0.107], ["Si", 0.6667, 0.5, 0.107], ["Si", 0.8333, 0.8333, 0.107], ["Si", 0.6667, 1.0, 0.107], ["Si", 0.8333, 0.3333, 0.107], ["Si", 0.0, 0.6667, 0.107], ["Si", 0.0, 0.1667, 0.107], ["C", 0.1667, 0.6667, 0.1204], ["C", 0.3333, 0.0, 0.1204], ["C", 0.1667, 0.1667, 0.1204], ["C", 0.3333, 0.5, 0.1204], ["C", 0.5, 0.8333, 0.1204], ["C", 0.5, 0.3333, 0.1204], ["C", 0.6667, 0.6667, 0.1204], ["C", 0.8333, 0.0, 0.1204], ["C", 0.6667, 0.1667, 0.1204], ["C", 0.8333, 0.5, 0.1204], ["C", 0.0, 0.8333, 0.1204], ["C", 0.0, 0.3333, 0.1204], ["Si", 0.1667, 0.6667, 0.1605], ["Si", 0.3333, 0.0, 0.1605], ["Si", 0.1667, 0.1667, 0.1605], ["Si", 0.3333, 0.5, 0.1605], ["Si", 0.5, 0.8333, 0.1605], ["Si", 0.5, 0.3333, 0.1605], ["Si", 0.6667, 0.6667, 0.1605], ["Si", 0.8333, 0.0, 0.1605], ["Si", 0.6667, 0.1667, 0.1605], ["Si", 0.8333, 0.5, 0.1605], ["Si", 0.0, 0.8333, 0.1605], ["Si", 0.0, 0.3333, 0.1605], ["C", 1.0, 0.5, 0.1737], ["C", 0.1667, 0.8333, 0.1737], ["C", 0.0, 0.0, 0.1737], ["C", 0.1667, 0.3333, 0.1737], ["C", 0.3333, 0.6667, 0.1737], ["C", 0.3333, 0.1667, 0.1737], ["C", 0.5, 0.5, 0.1737], ["C", 0.6667, 0.8333, 0.1737], ["C", 0.5, 1.0, 0.1737], ["C", 0.6667, 0.3333, 0.1737], ["C", 0.8333, 0.6667, 0.1737], ["C", 0.8333, 0.1667, 0.1737], ["Si", 1.0, 0.5, 0.2139], ["Si", 0.1667, 0.8333, 0.2139], ["Si", 0.0, 0.0, 0.2139], ["Si", 0.1667, 0.3333, 0.2139], ["Si", 0.3333, 0.6667, 0.2139], ["Si", 0.3333, 0.1667, 0.2139], ["Si", 0.5, 0.5, 0.2139], ["Si", 0.6667, 0.8333, 0.2139], ["Si", 0.5, 1.0, 0.2139], ["Si", 0.6667, 0.3333, 0.2139], ["Si", 0.8333, 0.6667, 0.2139], ["Si", 0.8333, 0.1667, 0.2139], ["C", 0.1667, 0.6667, 0.2273], ["C", 0.3333, 0.0, 0.2273], ["C", 0.1667, 0.1667, 0.2273], ["C", 0.3333, 0.5, 0.2273], ["C", 0.5, 0.8333, 0.2273], ["C", 0.5, 0.3333, 0.2273], ["C", 0.6667, 0.6667, 0.2273], ["C", 0.8333, 0.0, 0.2273], ["C", 0.6667, 0.1667, 0.2273], ["C", 0.8333, 0.5, 0.2273], ["C", 0.0, 0.8333, 0.2273], ["C", 0.0, 0.3333, 0.2273], ["H", 0.1667, 0.6667, 0.25], ["H", 0.3333, 0.0, 0.25], ["H", 0.1667, 0.1667, 0.25], ["H", 0.3333, 0.5, 0.25], ["H", 0.5, 0.8333, 0.25], ["H", 0.5, 0.3333, 0.25], ["H", 0.6667, 0.6667, 0.25], ["H", 0.8333, 0.0, 0.25], ["H", 0.6667, 0.1667, 0.25], ["H", 0.8333, 0.5, 0.25], ["H", 0.0, 0.8333, 0.25], ["H", 0.0, 0.3333, 0.25], ["O", 0.8342, 0.1905, 0.6147], ["Y", 0.1642, 0.2213, 0.7599], ["O", 0.3755, 0.9695, 0.7836], ["O", 0.3511, 0.6695, 0.6167], ["O", 0.858, 0.2, 0.8383], ["N", 0.9705, 0.7701, 0.9041], ["Y", 0.3053, 0.3162, 0.6478], ["Mg", 0.8887, 0.0431, 0.8203], ["N", 0.2979, 0.427, 0.735], ["Y", 0.2144, 0.6993, 0.6473], ["N", 0.469, 0.2142, 0.6779], ["N", 0.816, 0.6594, 0.9639], ["Mg", 0.8467, 0.1945, 0.7621], ["O", 0.4958, 0.0033, 0.6172], ["N", 0.9835, 0.4869, 0.9594], ["N", 0.8093, 0.883, 0.6758], ["O", 0.1614, 0.1973, 0.8499], ["Mg", 0.786, 0.661, 0.8713], ["O", 0.6019, 0.779, 0.7306], ["Y", 0.3256, 0.8036, 0.8196], ["Y", 0.431, 0.0474, 0.8755], ["O", 0.9392, 0.1032, 0.7362], ["Y", 0.1376, 0.5398, 0.7569], ["Mg", 0.3578, 0.3573, 0.944], ["O", 0.5844, 0.5471, 0.8553], ["Mg", 0.2811, 0.146, 0.8225], ["Y", 0.7868, 0.7975, 0.9375], ["O", 0.1297, 0.8123, 0.6771], ["Y", 0.4879, 0.8756, 0.7577], ["O", 0.9693, 0.2865, 0.9132], ["N", 0.3741, 0.3155, 0.7927], ["Mg", 0.0006, 0.6252, 0.7001], ["O", 0.1601, 0.3249, 0.6176], ["O", 0.3363, 0.6819, 0.9645], ["O", 0.2701, 0.7764, 0.7332], ["O", 0.8898, 0.5799, 0.8474], ["O", 0.9175, 0.44, 0.7279], ["O", 0.0318, 0.9695, 0.7863], ["O", 0.1397, 0.5396, 0.6845], ["O", 0.5651, 0.0715, 0.9139], ["Y", 0.8946, 0.0836, 0.6453], ["Y", 0.3629, 0.6159, 0.704], ["Mg", 0.6626, 0.4971, 0.6417], ["O", 0.6477, 0.3113, 0.9656], ["Y", 0.1718, 0.5037, 0.9364], ["O", 0.3146, 0.4127, 0.9028], ["Y", 0.8096, 0.8625, 0.7614], ["N", 0.0306, 0.6434, 0.7849], ["Mg", 0.6666, 0.1193, 0.8167], ["O", 0.73, 0.0067, 0.7872], ["O", 0.651, 0.8501, 0.9657], ["O", 0.81, 0.5544, 0.6752], ["O", 0.2977, 0.7145, 0.9029], ["O", 0.8177, 0.6571, 0.6175], ["Mg", 0.6387, 0.7135, 0.8261], ["Y", 0.1765, 0.9957, 0.9396], ["O", 0.0906, 0.1921, 0.6766], ["O", 0.3409, 0.1799, 0.6174], ["Y", 0.0573, 0.9627, 0.8724], ["Mg", 0.4177, 0.3432, 0.7079], ["O", 0.5081, 0.9815, 0.8401], ["Mg", 0.9859, 0.0164, 0.7034], ["O", 0.3348, 0.1758, 0.9641], ["Y", 0.0948, 0.6734, 0.8752], ["O", 0.1631, 0.8222, 0.9643], ["N", 0.1806, 0.8755, 0.8474], ["O", 0.7012, 0.8716, 0.6158], ["N", 0.7007, 0.3103, 0.7933], ["Mg", 0.3419, 0.2843, 0.877], ["Y", 0.9334, 0.429, 0.8174], ["Y", 0.49, 0.1964, 0.765], ["O", 0.0157, 0.5162, 0.6186], ["Y", 0.5408, 0.7263, 0.6445], ["N", 0.4858, 0.5317, 0.6773], ["N", 0.1757, 0.3388, 0.9624], ["O", 0.1529, 0.8275, 0.6175], ["Y", 0.2716, 0.4652, 0.8137], ["N", 0.9888, 0.996, 0.9598], ["O", 0.8165, 0.1567, 0.9656], ["Mg", 0.853, 0.3529, 0.6368], ["O", 0.3404, 0.6595, 0.783], ["O", 0.268, 0.0901, 0.7354], ["Y", 0.6914, 0.2939, 0.7009], ["O", 0.6003, 0.7668, 0.9079], ["N", 0.9133, 0.7582, 0.7326], ["Y", 0.807, 0.5327, 0.7614], ["N", 0.8525, 0.8615, 0.8447], ["Mg", 0.6444, 0.9404, 0.6996], ["Y", 0.7648, 0.2725, 0.9354], ["Y", 0.9762, 0.8182, 0.6455], ["O", 0.5932, 0.4086, 0.7345], ["O", 0.67, 0.3373, 0.6191], ["Y", 0.4326, 0.6241, 0.8795], ["O", 0.0037, 0.9987, 0.6175], ["Mg", 0.577, 0.4013, 0.8235], ["N", 0.4429, 0.8238, 0.6756], ["O", 0.8375, 0.247, 0.673], ["Y", 0.7156, 0.6684, 0.7009], ["O", 0.4503, 0.2301, 0.8501], ["N", 0.702, 0.6484, 0.788], ["Y", 0.1395, 0.8675, 0.7564], ["N", 0.1358, 0.5047, 0.8491], ["O", 0.503, 0.5027, 0.6183], ["N", 0.5833, 0.0784, 0.7275], ["O", 0.5013, 0.5132, 0.9646], ["N", 0.0581, 0.3426, 0.7851], ["Mg", 0.4901, 0.5037, 0.7638], ["Y", 0.362, 0.9763, 0.698], ["Mg", 0.0255, 0.3301, 0.6946], ["O", 0.2655, 0.0993, 0.8984], ["Mg", 0.991, 0.1784, 0.9471], ["O", 0.4416, 0.6811, 0.8345], ["Y", 0.9546, 0.7629, 0.816], ["Mg", 0.9773, 0.6624, 0.9447], ["Y", 0.4953, 0.8525, 0.934], ["Y", 0.035, 0.291, 0.8696], ["Mg", 0.4912, 0.1559, 0.6372]]}, "structure_after_r2scan": {"lattice_angstrom": [[9.228, 5.328, 0.0], [-9.228, 5.328, 0.0], [0.0, 0.0, 47.08]], "sites_fractional": [["Si", 0.0059, 0.5045, 0.5832], ["Si", 0.1677, 0.8334, 0.5827], ["Si", 0.0034, 0.0011, 0.5824], ["Si", 0.1654, 0.3335, 0.5824], ["Si", 0.3402, 0.6675, 0.5814], ["Si", 0.334, 0.1674, 0.5824], ["Si", 0.4997, 0.4996, 0.5824], ["Si", 0.6749, 0.8433, 0.5816], ["Si", 0.4998, 0.9986, 0.5832], ["Si", 0.6672, 0.3324, 0.5826], ["Si", 0.8297, 0.6645, 0.5826], ["Si", 0.8347, 0.1724, 0.5802], ["C", 0.1716, 0.669, 0.5694], ["C", 0.3329, 0.0003, 0.5694], ["C", 0.1682, 0.1675, 0.5691], ["C", 0.334, 0.4985, 0.5688], ["C", 0.5042, 0.8357, 0.5687], ["C", 0.5019, 0.3343, 0.5693], ["C", 0.6664, 0.6689, 0.5694], ["C", 0.84, 0.0063, 0.5683], ["C", 0.665, 0.1669, 0.5685], ["C", 0.835, 0.5002, 0.5699], ["C", 0.999, 0.8317, 0.5696], ["C", 0.0029, 0.3382, 0.5684], ["Si", 0.1674, 0.6669, 0.5289], ["Si", 0.3331, 0.9999, 0.529], ["Si", 0.1667, 0.1666, 0.5288], ["Si", 0.3334, 0.4994, 0.5287], ["Si", 0.5007, 0.8339, 0.5287], ["Si", 0.5004, 0.3333, 0.5289], ["Si", 0.6662, 0.6669, 0.5289], ["Si", 0.8347, 0.0011, 0.5284], ["Si", 0.6657, 0.1667, 0.5286], ["Si", 0.8336, 0.4996, 0.5291], ["Si", 0.9997, 0.8329, 0.529], ["Si", 0.0009, 0.3347, 0.5286], ["C", 0.1667, 0.5, 0.5153], ["C", 0.3333, 0.8333, 0.5153], ["C", 0.1667, 1.0, 0.5153], ["C", 0.3333, 0.3333, 0.5153], ["C", 0.5, 0.6667, 0.5153], ["C", 0.5, 0.1667, 0.5153], ["C", 0.6667, 0.5, 0.5153], ["C", 0.8333, 0.8333, 0.5153], ["C", 0.6667, 1.0, 0.5153], ["C", 0.8333, 0.3333, 0.5153], ["C", 0.0, 0.6667, 0.5153], ["C", 0.0, 0.1667, 0.5153], ["Si", 0.1667, 0.5, 0.4751], ["Si", 0.3333, 0.8333, 0.4751], ["Si", 0.1667, 1.0, 0.4751], ["Si", 0.3333, 0.3333, 0.4751], ["Si", 0.5, 0.6667, 0.4751], ["Si", 0.5, 0.1667, 0.4751], ["Si", 0.6667, 0.5, 0.4751], ["Si", 0.8333, 0.8333, 0.4751], ["Si", 0.6667, 1.0, 0.4751], ["Si", 0.8333, 0.3333, 0.4751], ["Si", 0.0, 0.6667, 0.4751], ["Si", 0.0, 0.1667, 0.4751], ["C", 0.1667, 0.6667, 0.4617], ["C", 0.3333, 0.0, 0.4617], ["C", 0.1667, 0.1667, 0.4617], ["C", 0.3333, 0.5, 0.4617], ["C", 0.5, 0.8333, 0.4617], ["C", 0.5, 0.3333, 0.4617], ["C", 0.6667, 0.6667, 0.4617], ["C", 0.8333, 0.0, 0.4617], ["C", 0.6667, 0.1667, 0.4617], ["C", 0.8333, 0.5, 0.4617], ["C", 0.0, 0.8333, 0.4617], ["C", 0.0, 0.3333, 0.4617], ["Si", 0.1667, 0.6667, 0.4216], ["Si", 0.3333, 0.0, 0.4216], ["Si", 0.1667, 0.1667, 0.4216], ["Si", 0.3333, 0.5, 0.4216], ["Si", 0.5, 0.8333, 0.4216], ["Si", 0.5, 0.3333, 0.4216], ["Si", 0.6667, 0.6667, 0.4216], ["Si", 0.8333, 0.0, 0.4216], ["Si", 0.6667, 0.1667, 0.4216], ["Si", 0.8333, 0.5, 0.4216], ["Si", 0.0, 0.8333, 0.4216], ["Si", 0.0, 0.3333, 0.4216], ["C", 1.0, 0.5, 0.4084], ["C", 0.1667, 0.8333, 0.4084], ["C", 0.0, 0.0, 0.4084], ["C", 0.1667, 0.3333, 0.4084], ["C", 0.3333, 0.6667, 0.4084], ["C", 0.3333, 0.1667, 0.4084], ["C", 0.5, 0.5, 0.4084], ["C", 0.6667, 0.8333, 0.4084], ["C", 0.5, 1.0, 0.4084], ["C", 0.6667, 0.3333, 0.4084], ["C", 0.8333, 0.6667, 0.4084], ["C", 0.8333, 0.1667, 0.4084], ["Si", 1.0, 0.5, 0.3682], ["Si", 0.1667, 0.8333, 0.3682], ["Si", 0.0, 0.0, 0.3682], ["Si", 0.1667, 0.3333, 0.3682], ["Si", 0.3333, 0.6667, 0.3682], ["Si", 0.3333, 0.1667, 0.3682], ["Si", 0.5, 0.5, 0.3682], ["Si", 0.6667, 0.8333, 0.3682], ["Si", 0.5, 1.0, 0.3682], ["Si", 0.6667, 0.3333, 0.3682], ["Si", 0.8333, 0.6667, 0.3682], ["Si", 0.8333, 0.1667, 0.3682], ["C", 0.1667, 0.6667, 0.3548], ["C", 0.3333, 0.0, 0.3548], ["C", 0.1667, 0.1667, 0.3548], ["C", 0.3333, 0.5, 0.3548], ["C", 0.5, 0.8333, 0.3548], ["C", 0.5, 0.3333, 0.3548], ["C", 0.6667, 0.6667, 0.3548], ["C", 0.8333, 0.0, 0.3548], ["C", 0.6667, 0.1667, 0.3548], ["C", 0.8333, 0.5, 0.3548], ["C", 0.0, 0.8333, 0.3548], ["C", 0.0, 0.3333, 0.3548], ["H", 0.1667, 0.6667, 0.332], ["H", 0.3333, 0.0, 0.332], ["H", 0.1667, 0.1667, 0.332], ["H", 0.3333, 0.5, 0.332], ["H", 0.5, 0.8333, 0.332], ["H", 0.5, 0.3333, 0.332], ["H", 0.6667, 0.6667, 0.332], ["H", 0.8333, 0.0, 0.332], ["H", 0.6667, 0.1667, 0.332], ["H", 0.8333, 0.5, 0.332], ["H", 0.0, 0.8333, 0.332], ["H", 0.0, 0.3333, 0.332], ["Si", 0.9911, 0.4911, 0.9968], ["Si", 0.1607, 0.8235, 1.0], ["Si", 0.9973, 0.9948, 0.997], ["Si", 0.1681, 0.3326, 0.9986], ["Si", 0.3288, 0.6629, 0.9995], ["Si", 0.3342, 0.1715, 0.9999], ["Si", 0.5011, 0.5044, 0.9986], ["Si", 0.6657, 0.8329, 0.0], ["Si", 0.4985, 0.9996, 0.0081], ["Si", 0.6616, 0.3325, 0.9994], ["Si", 0.8272, 0.6607, 0.999], ["Si", 0.8305, 0.1618, 0.0008], ["C", 0.1615, 0.6598, 0.0126], ["C", 0.3294, 0.9982, 0.0122], ["C", 0.1641, 0.163, 0.0125], ["C", 0.3326, 0.5003, 0.0131], ["C", 0.4968, 0.831, 0.0132], ["C", 0.4986, 0.3348, 0.0132], ["C", 0.6648, 0.6677, 0.0135], ["C", 0.8328, 0.9973, 0.013], ["C", 0.6656, 0.1662, 0.0139], ["C", 0.8297, 0.4951, 0.013], ["C", 0.9984, 0.8306, 0.0126], ["C", 0.9977, 0.3297, 0.0125], ["Si", 0.1641, 0.6637, 0.0529], ["Si", 0.3317, 0.9997, 0.0541], ["Si", 0.1657, 0.1661, 0.0527], ["Si", 0.3328, 0.4996, 0.0529], ["Si", 0.4995, 0.832, 0.0543], ["Si", 0.4999, 0.3348, 0.0531], ["Si", 0.6666, 0.6667, 0.0531], ["Si", 0.8346, 0.9993, 0.0531], ["Si", 0.6675, 0.1676, 0.0544], ["Si", 0.8329, 0.4993, 0.0528], ["Si", 0.9992, 0.8328, 0.0527], ["Si", 0.0001, 0.3332, 0.0527], ["C", 0.1667, 0.5, 0.0667], ["C", 0.3333, 0.8333, 0.0667], ["C", 0.1667, 1.0, 0.0667], ["C", 0.3333, 0.3333, 0.0667], ["C", 0.5, 0.6667, 0.0667], ["C", 0.5, 0.1667, 0.0667], ["C", 0.6667, 0.5, 0.0667], ["C", 0.8333, 0.8333, 0.0667], ["C", 0.6667, 1.0, 0.0667], ["C", 0.8333, 0.3333, 0.0667], ["C", 0.0, 0.6667, 0.0667], ["C", 0.0, 0.1667, 0.0667], ["Si", 0.1667, 0.5, 0.107], ["Si", 0.3333, 0.8333, 0.107], ["Si", 0.1667, 1.0, 0.107], ["Si", 0.3333, 0.3333, 0.107], ["Si", 0.5, 0.6667, 0.107], ["Si", 0.5, 0.1667, 0.107], ["Si", 0.6667, 0.5, 0.107], ["Si", 0.8333, 0.8333, 0.107], ["Si", 0.6667, 1.0, 0.107], ["Si", 0.8333, 0.3333, 0.107], ["Si", 0.0, 0.6667, 0.107], ["Si", 0.0, 0.1667, 0.107], ["C", 0.1667, 0.6667, 0.1204], ["C", 0.3333, 0.0, 0.1204], ["C", 0.1667, 0.1667, 0.1204], ["C", 0.3333, 0.5, 0.1204], ["C", 0.5, 0.8333, 0.1204], ["C", 0.5, 0.3333, 0.1204], ["C", 0.6667, 0.6667, 0.1204], ["C", 0.8333, 0.0, 0.1204], ["C", 0.6667, 0.1667, 0.1204], ["C", 0.8333, 0.5, 0.1204], ["C", 0.0, 0.8333, 0.1204], ["C", 0.0, 0.3333, 0.1204], ["Si", 0.1667, 0.6667, 0.1605], ["Si", 0.3333, 0.0, 0.1605], ["Si", 0.1667, 0.1667, 0.1605], ["Si", 0.3333, 0.5, 0.1605], ["Si", 0.5, 0.8333, 0.1605], ["Si", 0.5, 0.3333, 0.1605], ["Si", 0.6667, 0.6667, 0.1605], ["Si", 0.8333, 0.0, 0.1605], ["Si", 0.6667, 0.1667, 0.1605], ["Si", 0.8333, 0.5, 0.1605], ["Si", 0.0, 0.8333, 0.1605], ["Si", 0.0, 0.3333, 0.1605], ["C", 1.0, 0.5, 0.1737], ["C", 0.1667, 0.8333, 0.1737], ["C", 0.0, 0.0, 0.1737], ["C", 0.1667, 0.3333, 0.1737], ["C", 0.3333, 0.6667, 0.1737], ["C", 0.3333, 0.1667, 0.1737], ["C", 0.5, 0.5, 0.1737], ["C", 0.6667, 0.8333, 0.1737], ["C", 0.5, 1.0, 0.1737], ["C", 0.6667, 0.3333, 0.1737], ["C", 0.8333, 0.6667, 0.1737], ["C", 0.8333, 0.1667, 0.1737], ["Si", 1.0, 0.5, 0.2139], ["Si", 0.1667, 0.8333, 0.2139], ["Si", 0.0, 0.0, 0.2139], ["Si", 0.1667, 0.3333, 0.2139], ["Si", 0.3333, 0.6667, 0.2139], ["Si", 0.3333, 0.1667, 0.2139], ["Si", 0.5, 0.5, 0.2139], ["Si", 0.6667, 0.8333, 0.2139], ["Si", 0.5, 1.0, 0.2139], ["Si", 0.6667, 0.3333, 0.2139], ["Si", 0.8333, 0.6667, 0.2139], ["Si", 0.8333, 0.1667, 0.2139], ["C", 0.1667, 0.6667, 0.2273], ["C", 0.3333, 0.0, 0.2273], ["C", 0.1667, 0.1667, 0.2273], ["C", 0.3333, 0.5, 0.2273], ["C", 0.5, 0.8333, 0.2273], ["C", 0.5, 0.3333, 0.2273], ["C", 0.6667, 0.6667, 0.2273], ["C", 0.8333, 0.0, 0.2273], ["C", 0.6667, 0.1667, 0.2273], ["C", 0.8333, 0.5, 0.2273], ["C", 0.0, 0.8333, 0.2273], ["C", 0.0, 0.3333, 0.2273], ["H", 0.1667, 0.6667, 0.25], ["H", 0.3333, 0.0, 0.25], ["H", 0.1667, 0.1667, 0.25], ["H", 0.3333, 0.5, 0.25], ["H", 0.5, 0.8333, 0.25], ["H", 0.5, 0.3333, 0.25], ["H", 0.6667, 0.6667, 0.25], ["H", 0.8333, 0.0, 0.25], ["H", 0.6667, 0.1667, 0.25], ["H", 0.8333, 0.5, 0.25], ["H", 0.0, 0.8333, 0.25], ["H", 0.0, 0.3333, 0.25], ["O", 0.836, 0.188, 0.6145], ["Y", 0.1792, 0.1886, 0.7592], ["O", 0.3813, 0.9289, 0.7842], ["O", 0.3551, 0.6655, 0.6162], ["O", 0.8651, 0.1675, 0.84], ["N", 0.9695, 0.7352, 0.9031], ["Y", 0.2948, 0.3068, 0.6465], ["Mg", 0.8783, 0.0012, 0.8236], ["N", 0.3122, 0.3967, 0.7347], ["Y", 0.2114, 0.6816, 0.6463], ["N", 0.4723, 0.1838, 0.6796], ["N", 0.8195, 0.6541, 0.9639], ["Mg", 0.8609, 0.1533, 0.7652], ["O", 0.4952, 0.9966, 0.6172], ["N", 0.9839, 0.479, 0.9599], ["N", 0.8087, 0.8671, 0.6765], ["O", 0.1677, 0.1662, 0.8501], ["Mg", 0.7898, 0.6257, 0.8713], ["O", 0.6127, 0.7526, 0.7309], ["Y", 0.3321, 0.7653, 0.8205], ["Y", 0.4313, 0.0107, 0.876], ["O", 0.9458, 0.0614, 0.7393], ["Y", 0.1421, 0.5033, 0.7568], ["Mg", 0.3592, 0.3515, 0.9446], ["O", 0.587, 0.5071, 0.8562], ["Mg", 0.2854, 0.1125, 0.8229], ["Y", 0.7909, 0.7879, 0.9373], ["O", 0.1307, 0.7923, 0.6774], ["Y", 0.4907, 0.8352, 0.7581], ["O", 0.9736, 0.284, 0.913], ["N", 0.3794, 0.2791, 0.7929], ["Mg", 0.9961, 0.6052, 0.7001], ["O", 0.1618, 0.3283, 0.6171], ["O", 0.3348, 0.6756, 0.9645], ["O", 0.2781, 0.7362, 0.7335], ["O", 0.8938, 0.5409, 0.8479], ["O", 0.9312, 0.4122, 0.7255], ["O", 0.0422, 0.9227, 0.7859], ["O", 0.1503, 0.5202, 0.6819], ["O", 0.5656, 0.0511, 0.9149], ["Y", 0.8775, 0.0648, 0.6443], ["Y", 0.3638, 0.5886, 0.7033], ["Mg", 0.6605, 0.4889, 0.6415], ["O", 0.649, 0.3061, 0.9655], ["Y", 0.169, 0.4953, 0.9372], ["O", 0.3162, 0.3809, 0.9021], ["Y", 0.8209, 0.827, 0.7621], ["N", 0.0337, 0.6025, 0.7854], ["Mg", 0.6704, 0.0856, 0.8182], ["O", 0.7407, 0.9708, 0.7895], ["O", 0.6558, 0.8421, 0.9653], ["O", 0.8126, 0.5346, 0.6741], ["O", 0.304, 0.6935, 0.9017], ["O", 0.8154, 0.6548, 0.6178], ["Mg", 0.6442, 0.6706, 0.8261], ["Y", 0.1859, 0.9938, 0.9407], ["O", 0.0811, 0.1811, 0.6761], ["O", 0.3403, 0.1753, 0.6176], ["Y", 0.0607, 0.9277, 0.8726], ["Mg", 0.4326, 0.3251, 0.7065], ["O", 0.512, 0.9443, 0.8411], ["Mg", 0.9817, 0.0114, 0.7018], ["O", 0.338, 0.173, 0.9646], ["Y", 0.096, 0.6386, 0.8759], ["O", 0.1647, 0.8178, 0.9647], ["N", 0.182, 0.8382, 0.8478], ["O", 0.6985, 0.8683, 0.6161], ["N", 0.705, 0.2724, 0.7946], ["Mg", 0.3504, 0.254, 0.8768], ["Y", 0.9395, 0.3936, 0.8178], ["Y", 0.496, 0.1544, 0.7649], ["O", 0.0129, 0.5116, 0.6185], ["Y", 0.5417, 0.7106, 0.6438], ["N", 0.4968, 0.5128, 0.6765], ["N", 0.1766, 0.3335, 0.9626], ["O", 0.1562, 0.8223, 0.6177], ["Y", 0.2785, 0.4297, 0.8134], ["N", 0.9925, 0.9899, 0.9593], ["O", 0.8177, 0.1515, 0.9658], ["Mg", 0.8487, 0.3475, 0.6366], ["O", 0.3427, 0.623, 0.7835], ["O", 0.2767, 0.051, 0.7373], ["Y", 0.6898, 0.2614, 0.7016], ["O", 0.6007, 0.7424, 0.9078], ["N", 0.9145, 0.7119, 0.7331], ["Y", 0.8117, 0.4975, 0.7616], ["N", 0.8546, 0.8211, 0.8445], ["Mg", 0.643, 0.9089, 0.7003], ["Y", 0.7653, 0.265, 0.9358], ["Y", 0.9828, 0.8117, 0.6448], ["O", 0.5978, 0.3704, 0.7354], ["O", 0.6664, 0.3308, 0.6189], ["Y", 0.4363, 0.5945, 0.8797], ["O", 0.0046, 0.9956, 0.6179], ["Mg", 0.5819, 0.3599, 0.8234], ["N", 0.4469, 0.7997, 0.6765], ["O", 0.8325, 0.2307, 0.6715], ["Y", 0.7222, 0.6501, 0.7004], ["O", 0.4546, 0.1927, 0.8502], ["N", 0.7054, 0.6078, 0.7878], ["Y", 0.1453, 0.8288, 0.7564], ["N", 0.1461, 0.4758, 0.8489], ["O", 0.4995, 0.496, 0.6179], ["N", 0.5851, 0.045, 0.7283], ["O", 0.5026, 0.5103, 0.9645], ["N", 0.0662, 0.3076, 0.7852], ["Mg", 0.4983, 0.4616, 0.7638], ["Y", 0.3648, 0.9491, 0.6982], ["Mg", 0.0178, 0.3217, 0.6923], ["O", 0.2674, 0.066, 0.8977], ["Mg", 0.9918, 0.1721, 0.9474], ["O", 0.4505, 0.645, 0.8343], ["Y", 0.9648, 0.7274, 0.8165], ["Mg", 0.9807, 0.6549, 0.9449], ["Y", 0.4979, 0.8321, 0.9334], ["Y", 0.0479, 0.2673, 0.8709], ["Mg", 0.4894, 0.1468, 0.6373]]}, "definitions": "The barrier for holes is the channel's valence edge less the insulator's, and that for electrons is the insulator's conduction edge less the channel's. By our own rule, the glass's valence edge passes over one filled level for every 20 anions, which in oxides usually puts it 0.2 to 0.7 eV under the highest, and with nitrogen can put it further. Its conduction edge passes over up to as many empty levels that are spread over fewer than ten atoms.", "run_times": ["r²SCAN and HSE06 on the channel's crystal (8 atoms): 8 s on 16 vCPUs (Intel Xeon).", "melt, quench and vibrations of the glass with PET-MAD, 6 runs (113 atoms): 2,577 to 2,895 s each on 4 vCPUs (AMD EPYC).", "r²SCAN relaxation of the glass in the DFT code, 6 runs (113 atoms): 179 to 1,314 s each on 16 vCPUs (AMD EPYC, Intel Xeon).", "levels of the glass in the DFT code, once with HSE06 and twice with dielectric-dependent PBE0, 6 runs (113 atoms): 265 to 490 s each on 16 vCPUs (AMD EPYC).", "melt and quench of the insulator on the channel with PET-MAD, 10 runs (285 atoms): 1,412 to 2,298 s each on 16 vCPUs (AMD EPYC).", "r²SCAN relaxation of the stack in the DFT code, 10 runs (381 atoms): 290 to 778 s each on 16 vCPUs (AMD EPYC, Intel Xeon)."]}